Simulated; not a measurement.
{"formula": "Ca2LaZn2Si2", "space_group": "R-3m", "property": "plasma frequency and Fermi velocity", "method": {"name": "r²SCAN+rVV10", "program": "The DFT code and BoltzTraP2 26.3.1", "known_error": "In our tests on 28 metals, its plasma frequencies missed the measured ones by 13% in the median and were mostly too high, most of all in the magnets Fe and FeSn, at 1.7 and 2.6 times the measured."}, "notes": ["BoltzTraP2 interpolated the bands from 130 irreducible k-points. The sums over the Fermi surface are at 300 K, without spin–orbit coupling. The plasma frequency is Drude's, unscreened. All electrons are taken to have one mean free path λ, which isn't calculated. Correlations that make electrons heavier are left out."], "structure": {"cell": {"a": 4.162, "c": 35.574}, "sites": [["Ca", "6c", 0, 0, 0.119], ["La", "3a", 0, 0, 0], ["Zn", "6c", 0, 0, 0.3946], ["Si", "6c", 0, 0, 0.2724]], "relaxed_in": "r²SCAN+rVV10", "starting_structure": "a calculated one from the Alexandria database"}, "values": {"plasma_frequency_eV": 2.47, "rms_fermi_velocity_1e5_m_per_s": 3.4, "resistivity_times_mean_free_path_1e-16_ohm_m2": 28.8, "lowest_plasma_frequency_eV": 2.05, "highest_plasma_frequency_eV": 2.65, "resistivity_times_mean_free_path_along_best_axis_1e-16_ohm_m2": 26.0, "resistivity_times_mean_free_path_along_worst_axis_1e-16_ohm_m2": 36.6}, "ground_state": {"method": "r²SCAN+rVV10", "program": "dft", "energy_above_hull_meV_per_atom": 53, "magnetic_order": "none"}, "notes_on_the_results": {"notes": ["The plasma frequency is 2.65 eV in the ab plane and 2.05 along c, with a root mean square of 2.47.", "The resistivity times λ is 26.0 × 10⁻¹⁶ Ω m² in the ab plane and 36.6 along c, with a harmonic mean of 28.8."]}, "run_times": {"this_property": ["r²SCAN+rVV10 single point with band energies (7 atoms, 338 k-points, bands at 49 k-points): 12 s on 4 vCPUs (AMD EPYC).", "r²SCAN+rVV10 single point with band energies, 2 runs (7 atoms, 338 k-points): 9 s (bands at 130 k-points) and 11 s (bands at 320 k-points) on 16 vCPUs (AMD EPYC).", "BoltzTraP2, band interpolation and Boltzmann transport, 2 runs (7 atoms): 4 s (5 bands, 49 irreducible k-points) and 4 s (4 bands, 130 irreducible k-points) on 4 vCPUs (AMD EPYC).", "Together these used 6.7 vCPU-minutes."]}}